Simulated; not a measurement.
{"formula": "FeNi3Cu4", "space_group": "C2/m", "property": "Bader charges", "method": {"name": "r²SCAN, with Bader's analysis of the density", "program": "our DFT code", "known_error": "In our tests on over 100 crystals, our DFT code's and VASP's mean charges of an element differed by 0.01 e in the median, and by about 0.3 e at most, in perchlorates, where our DFT code's match a calculation with all the electrons."}, "notes": ["Sites are numbered by element in the order of the structure's list, and are given only where an element's atoms differ by 0.05 e or more.", "A Bader charge is not an oxidation state: in a salt it's usually smaller, and in an alloy it also counts how the atoms share the space.", "Our own script averages the atoms' charges, and gives any maximum of the density on a bond between two like atoms of a non-metal or metalloid to those atoms.", "Electrons between the atoms, as in an electride, count as an atom's unless the density has a maximum there.", "The remaining notes are on the crystal's structure and ground state.", "r²SCAN puts the magnetic metals Cr, Fe and Co too low in energy beside many of their compounds, so one that has been made can seem unstable, most of all where that element is among its competing phases.", "r²SCAN can give a metal moments that are too large, or that the real one lacks, and can choose the wrong order."], "caution": "The crystal's structure or ground state is in some doubt; see the notes after the results.", "values": {"mean_charges_e": {"Fe": 0.41, "Ni": -0.12, "Cu": -0.01}, "charges_of_unlike_sites_e": {"Ni1": -0.18, "Ni2": -0.09}, "mean_basin_volumes_Å3": {"Fe": 10.6, "Ni": 11.3, "Cu": 11.2}}, "structure": {"cell": {"a": 16.477, "b": 2.511, "c": 4.33, "beta": 95.71}, "sites": [["Fe", "2a", 0, 0, 0], ["Ni", "2d", 0, 0.5, 0.5], ["Ni", "4i", 0.1215, 0, 0.3632], ["Cu", "4i", 0.2523, 0, 0.7473], ["Cu", "4i", 0.3732, 0, 0.1374]], "relaxed_in": "r²SCAN", "starting_structure": "a calculated one from the Alexandria database"}, "ground_state": {"method": "r²SCAN", "program": "our DFT code", "energy_above_hull_meV_per_atom": 91, "magnetic_order": "antiferromagnetic", "kind_of_order_is_decided_in_this_method": false}, "notes_on_the_results": {"notes": ["The remaining notes are on the crystal's structure and ground state.", "The magnetic order is undecided, since the lowest states are too close to rank with confidence."]}, "run_times": {"this_property": ["Our DFT code, r²SCAN single point with Bader charges (16 atoms, 560 k-points, spin-polarised): 2.2 min on 16 vCPUs (AMD EPYC)."]}}